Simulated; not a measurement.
{"series": "Scattering at Rh(110), with one point defect in a cell", "what_changes": "the defect", "about": "These values are gathered from the members' own records, and the series may have further members that aren't given here. A pair of members is compared in the methods that have both. The methods disagree on it if two put it in opposite orders, each by more than any stated margin, and it's otherwise too close to tell if one is within that margin. Signs are counted likewise. A percentage is null where the mean size is within the margin. Agreement between methods doesn't show that they're right.", "quantities": [{"quantity": "drift_lost", "methods_and_checks": ["Plane-wave PAW DFT in the DFT code gave the probabilities with which the face reflects each Bloch state at the Fermi level of a half-infinite crystal into each other one. Boltzmann's equation then gave what that costs a current along the face, with the crystal's own band velocities and one mean free path for all states. Nothing is fitted. Structures were relaxed in r²SCAN (with rVV10 under a sheet), in cells about 1 nm wide, but for steps and ordered layers. A learned potential first relaxed any defects and roughness, and annealed or melted any cover that was laid at random, which may have ordered. All methods share those structures. Faces and their endings were chosen by their geometry, and not by their energies. drift_lost is 0 for a face that keeps every electron's velocity along it, and 1 for a diffuse one, and it passes 1 where electrons are turned back. One minus it is the specularity that gives a thick film the same resistivity under Fuchs' boundary condition on this crystal's own Fermi surface. That isn't the one that the free-electron formula would fit, nor the share that keeps its wavevector. The added resistivity times the thickness is for one such face on a film that is much thicker than the mean free path, and doesn't depend on that path. Both are means over the current's directions in the face, unless one is named. A point defect's cross-section is the rise in drift_lost over the flat bare face's, times the area for each defect. The atoms are frozen. Left out are roughness on scales beyond the cell, any conduction by surface states or by a covering layer itself, collisions while an electron lingers at the face, and a thin film's own quantised bands. This method missed its lab check. The main method differed from 14 measured rises in resistivity of thin single-crystal films, of 6 elemental metals, by a factor of 1.8 on average (all too low), with a guessed roughness or cover and the other face diffuse. In the one magnet it was over fourfold too low. It differed from 12 measured effects of covering or roughening a face by a factor of 2.0 on average, and on differences between one metal's covers did hardly better than predicting none. Nearly all of those measurements are from one laboratory. No compound has a firm check. Earlier calculations of scattering at faces missed too. For adsorbates in eight small cells, a cutoff of 570 eV, a thicker slab and a denser self-consistent mesh each moved drift_lost by at most 1.5%, four times the summed k-points by at most 3% (but one bare face's by 7%), and a deeper and finer relaxation by at most 6%. Cells 1.5 times as wide moved it by at most 3% for four rough faces and by +13% for an oxidised one, and raised four lone adsorbates' cross-sections by 0 to 23%. A smearing of 0.2 eV can itself change a face's reflections. Quantum wave packets, in tight-binding models fitted to DFT, were run on wide unrelaxed films 4 to 10 nm thick, with a lifetime of 15 fs. Their rise over the bulk's resistivity was the following multiple of this model's for the same finite film: 1.07 to 1.4 for rough Cu(111) and Cu(100), 1.4 to 1.6 for rough Rh(111), 1.6 to 2.4 for rough Mo(100), 0.8 to 0.9 for flat Cu(111), 1.2 to 1.3 for flat Rh(111), and 1.6 to 1.9 for flat Mo(100). On flat Cu(100) they gave a rise of 2 to 4%, where this model gives under 0.5%."], "members": [{"member": "flat and bare", "r²SCAN": 0.507, "PBEsol": 0.481, "LAK": 0.523}, {"member": "one adsorbed C in the cell", "note": "It has one in each 123 Å².", "r²SCAN": 0.619, "PBEsol": 0.608, "LAK": 0.626}, {"member": "one adsorbed Cl in the cell", "note": "It has one in each 123 Å².", "r²SCAN": 0.58, "PBEsol": 0.558, "LAK": 0.6}, {"member": "one adsorbed F in the cell", "note": "It has one in each 123 Å².", "r²SCAN": 0.574, "PBEsol": 0.548, "LAK": 0.596}, {"member": "one adsorbed H in the cell", "note": "It has one in each 123 Å².", "r²SCAN": 0.526, "PBEsol": 0.508, "LAK": 0.54}, {"member": "one adsorbed N in the cell", "note": "It has one in each 123 Å².", "r²SCAN": 0.593, "PBEsol": 0.583, "LAK": 0.608}, {"member": "one adsorbed O in the cell", "note": "It has one in each 123 Å².", "r²SCAN": 0.596, "PBEsol": 0.579, "LAK": 0.61}], "agreement": {"margin": 0.02, "all methods": {"on_each_member's_sign": {"agree": 7, "disagree": 0}, "on_each_pair's_order": {"agree": 12, "disagree": 0, "too_close_to_tell": 9}}, "PBEsol against r²SCAN": {"on_each_member's_sign": {"agree": 7, "disagree": 0}, "on_each_pair's_order": {"agree": 15, "disagree": 0, "too_close_to_tell": 6}, "mean_difference": -0.0186, "mean_absolute_difference_as_percent_of_the_mean_size": 3.3, "mean_absolute_difference_in_changes_between_members_as_percent_of_their_mean_size": 16.8}, "LAK against r²SCAN": {"on_each_member's_sign": {"agree": 7, "disagree": 0}, "on_each_pair's_order": {"agree": 12, "disagree": 0, "too_close_to_tell": 9}, "mean_difference": 0.0154, "mean_absolute_difference_as_percent_of_the_mean_size": 2.7, "mean_absolute_difference_in_changes_between_members_as_percent_of_their_mean_size": 11.9}}}]}